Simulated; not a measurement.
{"formula": "CuCo2(PO4)2", "space_group": "P-1", "property": "band gap and magnetic moments under pressure", "method": {"name": "r²SCAN+U (U = 2.3 eV on Co), from cells of slightly less and more volume with the shape and atoms relaxed, at 0 K", "program": "dft", "known_error": "In our tests of r²SCAN on nine mostly stiff crystals without moments, the gap's dE/d ln V was on average 1.0 eV from the measured one and its dE/dP 7 meV per GPa, though a soft crystal's error per GPa can be many times that, and those tests say nothing of a magnet's slopes."}, "notes": ["The remaining notes are on the crystal's structure and ground state.", "r²SCAN+U can choose the wrong magnetic order, or give one to a crystal that really has none."], "caution": "Some of these results are doubtful; see the notes after them.", "values": {"gap_slope_with_pressure_meV_per_GPa": 6.2, "gap_slope_with_log_volume_eV": -0.56, "least_direct_gap_slope_with_log_volume_eV": -0.56, "log_moment_slope_with_log_volume": 0.05, "hydrostatic_bulk_modulus_GPa": 90.3}, "structure": {"cell": {"a": 4.819, "b": 5.241, "c": 6.482, "alpha": 72.38, "beta": 86.6, "gamma": 68.45}, "sites": [["Cu", "1a", 0, 0, 0], ["Co", "2i", 0.289, 0.2486, 0.3171], ["P", "2i", 0.3608, 0.3522, 0.782], ["O", "2i", 0.1546, 0.6584, 0.6684], ["O", "2i", 0.2361, 0.2242, -0.0022], ["O", "2i", 0.3281, 0.6442, 0.1687], ["O", "2i", 0.3969, 0.1552, 0.638]], "relaxed_in": "r²SCAN+U (U = 2.3 eV on Co)", "starting_structure": "a calculated one from the Open Quantum Materials Database"}, "ground_state": {"method": "r²SCAN+U", "program": "dft", "energy_above_hull_meV_per_atom": 0, "band_gap_eV": 1.54, "magnetic_order": "antiferromagnetic", "kind_of_order_is_decided_in_this_method": false}, "notes_on_the_results": {"notes": ["With 2% less and more volume (steps of 0.02 in ln V), and the shape and atoms relaxed, in the same magnetic order, the pressure changes by +1.86 and −1.75 GPa, which is a bulk modulus of 90.3 GPa. Each 1% of volume changes a by 0.26%, b by 0.39% and c by 0.29%, and the angles too.", "The r²SCAN+U gap changes by +11 meV when squeezed and by −11 meV when stretched, so dE/d ln V is −0.56 eV and dE/dP is 6.2 meV per GPa.", "The least direct gap changes by +11 meV when squeezed and by −11 meV when stretched, so its dE/d ln V is −0.56 eV and its dE/dP is 6.1 meV per GPa.", "The integral of the spin density's size, which is 0.52 μB per atom, changes by −0.09% when squeezed and by +0.09% when stretched, so d ln m/d ln V is 0.05.", "A slope of under 1 eV in the volume is within the method's error, so even its sign is unsure.", "The remaining notes are on the crystal's structure and ground state.", "The magnetic order is undecided, since the lowest states are too close to rank with confidence.", "The crystal has moments on Cu, which has no U, and in our tests on such compounds the gap in r²SCAN+U was typically a third of HSE06's."]}, "run_times": {"this_property": ["r²SCAN+U relaxation in a fixed cell, 11 runs (26 atoms, 160 k-points, spin-polarised): from 65 s (2 steps) to 2.7 min (5 steps) on 16 vCPUs (AMD EPYC), summing to 19 min.", "r²SCAN+U single point with band energies, 3 runs (26 atoms, 160 k-points, bands at 56 k-points, spin-polarised): 34 to 43 s each on 16 vCPUs (AMD EPYC), summing to 1.9 min.", "Together these used 5.6 vCPU-hours."]}}